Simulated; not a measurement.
{"formula": "CsCaIBr2", "space_group": "I4/mcm", "property": "band gap", "method": {"name": "HSE06, without phonons or spin–orbit coupling, but for the values that name the coupling", "program": "dft", "known_error": "In our tests on ten ionic halides to which it gave 4 to 6 eV, HSE06 was 1.1 to 2.6 eV narrower than the measured band gap."}, "notes": ["The change that spin–orbit coupling makes to the gap is from HSE06 made self-consistent with it."], "values": {"band_gap_eV": 5.59, "gap_type": "direct", "valence_top_at": "Γ", "conduction_bottom_at": "Γ", "least_direct_gap_eV": 5.59, "band_gap_with_spin_orbit_eV": 5.35, "least_direct_gap_with_spin_orbit_eV": 5.35}, "structure": {"cell": {"a": 7.855, "c": 12.43}, "sites": [["Cs", "4b", 0, 0.5, 0.25], ["Ca", "4c", 0, 0, 0], ["I", "4a", 0, 0, 0.25], ["Br", "8h", 0.1889, 0.6889, 0]], "relaxed_in": "r²SCAN+rVV10", "starting_structure": "a calculated one, made by putting other elements into a structure from the Materials Project or the Crystallography Open Database and relaxing it with the learned potential PET-OMat"}, "ground_state": {"method": "r²SCAN+rVV10", "program": "dft", "energy_above_hull_meV_per_atom": 4, "band_gap_eV": 4.98, "band_gap_with_spin_orbit_eV": 4.76, "magnetic_order": "none"}, "run_times": {"this_property": ["HSE06 single point with band energies (10 atoms, 16 k-points, bands at 3 k-points): 21 s on 16 vCPUs (Intel Xeon).", "HSE06 single point (10 atoms, 16 k-points): 12 s on 16 vCPUs (AMD EPYC).", "HSE06+SOC single point (10 atoms, 16 k-points): 54 s on 16 vCPUs (Intel Xeon).", "Together these used 23 vCPU-minutes."]}}